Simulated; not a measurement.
{"formula": "Ca2LaAgF8", "space_group": "I4/mmm", "property": "Bader charges", "method": {"name": "r²SCAN, with Bader's analysis of the density", "program": "our DFT code", "known_error": "In our tests on over 100 crystals, our DFT code's and VASP's mean charges of an element differed by 0.01 e in the median, and by about 0.3 e at most, in perchlorates, where our DFT code's match a calculation with all the electrons."}, "notes": ["A Bader charge is not an oxidation state: in a salt it's usually smaller, and in an alloy it also counts how the atoms share the space.", "Our own script averages the atoms' charges, and gives any maximum of the density on a bond between two like atoms of a non-metal or metalloid to those atoms.", "The remaining notes are on the crystal's structure and ground state.", "r²SCAN puts Cu's and Ag's filled d levels too high, so such a compound's gap is typically 1 to 2 eV too narrow, and can close."], "values": {"mean_charges_e": {"Ag": 0.8, "Ca": 1.71, "La": 2.36, "F": -0.82}, "mean_basin_volumes_Å3": {"Ag": 18.6, "Ca": 11.6, "La": 17.9, "F": 14.4}}, "structure": {"cell": {"a": 5.569, "c": 11.314}, "sites": [["Ag", "2a", 0, 0, 0], ["Ca", "4d", 0, 0.5, 0.25], ["La", "2b", 0, 0, 0.5], ["F", "16m", 0.2421, 0.2421, 0.3681]], "relaxed_in": "r²SCAN", "starting_structure": "a calculated one, made by putting other elements into a structure from the Materials Project or the Crystallography Open Database and relaxing it with the learned potential PET-OMat"}, "ground_state": {"method": "r²SCAN", "program": "our DFT code", "energy_above_hull_meV_per_atom": 38, "magnetic_order": "none"}, "run_times": {"this_property": ["Our DFT code, r²SCAN single point with Bader charges (12 atoms, 245 k-points): 11 s on 4 vCPUs (AMD EPYC)."]}}